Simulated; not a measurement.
{"formula": "Sr2BN2Cl", "space_group": "Pnma", "property": "pair of antisites", "of": {"defect": "B and Sr on each other's sites", "ends_as": "another defect, in which an exchanged atom lies far from the site that it was given", "charge": 0}, "method": {"name": "r²SCAN supercell, relaxed in a fixed cell", "program": "dft", "known_error": "It wasn't checked against measurement; in our tests larger cells changed it by up to 0.52 eV, and may change it by more where the two atoms aren't neighbours or leave their sites."}, "notes": ["Two nearby atoms of unlike elements, from among B and Sr, were exchanged in a supercell of 72 atoms that repeats every 10.1 Å, and all atoms were relaxed in the fixed cell.", "Only the neutral defect was calculated, though in a crystal with a gap a charged one may cost less.", "An element's sites are numbered in the order in which the structure lists them.", "The remaining notes are on the crystal's structure and ground state.", "The gap in r²SCAN is typically 20 to 30% too narrow, by our tests."], "caution": "Some of these results are doubtful; see the notes after them.", "structure": {"cell": {"a": 12.43, "b": 4.177, "c": 9.222}, "sites": [["Sr", "4c", 0.0876, 0.25, 0.1171], ["Sr", "4c", 0.1703, 0.25, 0.5596], ["B", "4c", 0.3338, 0.25, 0.3285], ["N", "4c", 0.2856, 0.25, 0.199], ["N", "4c", 0.3773, 0.25, 0.4624], ["Cl", "4c", 0.4376, 0.25, 0.8549]], "relaxed_in": "r²SCAN", "starting_structure": "a measured one from the Crystallography Open Database"}, "values": {"energy_to_exchange_two_nearby_atoms_eV": 5.29}, "ground_state": {"method": "r²SCAN", "program": "dft", "energy_above_hull_meV_per_atom": 0, "magnetic_order": "none"}, "notes_on_the_results": {"notes": ["The cheapest pair that stays exchanged is B–Sr1 (3.63 Å), whose exchange takes 5.29 eV.", "The exchanged Sr ends 1.5 Å and the exchanged B ends 1.5 Å from the site that it was given, so the energy is that of what the swap turns into, and not of a plain pair of antisites. The distances that shorten by 0.4 Å or more, to under 3.6 Å, are 1 B–N from 2.58 to 1.29 Å, 1 B–N from 2.57 to 1.39 Å, 1 B–Sr from 2.95 to 2.54 Å, 1 B–Sr from 3.70 to 2.73 Å, 1 B–Sr from 4.18 to 2.74 Å, 2 Cl–Sr from 3.94 to 3.06 Å and 7 more, which may include new bonds. In all, 1 B, 2 Sr and 2 N move by 0.8 to 1.5 Å.", "The crystal's gap in r²SCAN is 3.22 eV, and the swap leaves 6.0 electrons in it, about 0.6 eV above the valence band. Further filled levels lie up to about 0.1 eV above the valence band.", "A learned potential (PET-OMat) gave DFT its first guesses. It also pushed the atoms around this pair to look for other minima, and the lowest that it reached in that way led DFT to the form that counts. Also relaxed: B–Sr2 (3.24 Å), 0.15 eV higher; B–Sr1 (3.52 Å), 0.24 eV higher; B–Sr1 (3.63 Å) from its first guess, 0.35 eV higher; B–Sr2 (5.11 Å), 1.68 eV higher; B–Sr2 (5.50 Å), 1.79 eV higher. B–Sr2 (2.95 Å) doesn't count, since on relaxing one of the two atoms goes back to its own site. But the exchange of B–Sr2 (2.95 Å) then leaves another defect, with an atom of B 3.0 Å from the nearest B site. That takes only about 4.7 eV, on the relaxation's k-points and with no further check, so the crystal may disorder more easily than its swap suggests. A further pair was relaxed only with that potential, which puts B–Sr1 (3.19 Å) higher, though it can misrank them."]}, "run_times": {"this_property": ["The learned potential PET-OMat, relaxations of a supercell with an antisite pair, 2 runs (72 atoms): 2.5 min (2 defect positions) and 3.2 min (5 defect positions) on 16 vCPUs (AMD EPYC).", "r²SCAN relaxation in a fixed cell, 10 runs (72 atoms, 6 k-points): from 36 s (7 steps) to 98 s (18 steps) on 16 vCPUs (AMD EPYC), summing to 8.4 min.", "r²SCAN single point, 21 runs: from 19 s (24 atoms, 48 k-points) to 53 s (72 atoms, 16 k-points) on 16 vCPUs (AMD EPYC), summing to 14 min.", "r²SCAN single point (24 atoms, 18 k-points): 19 s on 4 vCPUs (AMD EPYC).", "Together these used 7.4 vCPU-hours.", "Its runs, timed or not, include those on the perfect crystal."]}}